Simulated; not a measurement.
{"formula": "Cd2SnO4", "space_group": "Pbam", "property": "a U for most anions' p and metals' d shells, and the gap", "method": {"name": "ACBN0, starting from the crystal as relaxed in r²SCAN", "program": "Octopus 16.4; Quantum ESPRESSO 7.5", "run_in": "PBEsol+U by ACBN0", "as_run": ["Octopus calculated a U, less its J, for each shell below, from its own orbitals and occupations by ACBN0, self-consistently in PBEsol, without spin or spin–orbit coupling and with no atom moved."], "by_quantity": ["band gap: PBEsol with ACBN0's U's"], "in_general": "ACBN0 gives most anions' p shells and most metals' filled or filling d shells a U, from their Hartree–Fock energy, self-consistently in PBEsol without spin–orbit coupling. Its orbitals aren't orthogonalised, which can change gaps by 1 eV. A magnet starts from its ground state's order, and its orbitals' states aren't searched. On 67 crystals, four magnetic, our tests missed measured gaps by 0.5 eV on average, and by up to 2.4. Octopus calculates the U's and the bands, and Quantum ESPRESSO checks the gap with the same U's. Our own scripts read the gaps from them."}, "notes": ["Octopus calculated a U, less its J, for each shell below, from its own orbitals and occupations by ACBN0, self-consistently in PBEsol, without spin or spin–orbit coupling and with no atom moved.", "The band edges were sought on the k-mesh, and at the ground state's own edges and nearest valleys."], "values": {"band_gap_by_ACBN0_in_eV": 2.68, "mean_U_of_the_most_electronegative_anion's_p_shell_by_ACBN0_in_eV": 7.1}, "structure": {"cell": {"a": 5.586, "b": 9.935, "c": 3.2}, "sites": [["Cd", "4g", 0.06, 0.3233, 0], ["Sn", "2b", 0, 0, 0.5], ["O", "4g", 0.2343, 0.0408, 0], ["O", "4h", 0.1361, 0.8082, 0.5]], "relaxed_in": "r²SCAN", "starting_structure": "a measured one from the Crystallography Open Database"}, "notes_on_the_results": {"notes": ["Hubbard U: Cd 4d 10.76, Sn 4d 16.85, O1 2p 7.29 and O2 2p 6.98 eV. No other shell gets one. A state counts towards a U by its share on that shell, so the U is smaller, often by half, where the shell's band mixes with another.", "Band gap: those U's give 2.68 eV (Quantum ESPRESSO, which checks it, gives 2.71 eV). It is indirect, and the least direct one is 2.72 eV. In plain PBEsol, on the same structure, the gap is 0.51 eV."]}, "run_times": {"this_calculation": ["Octopus, PBEsol ACBN0 self-consistent DFT+U ground state with a second run without U (14 atoms, 48 k-points, 20×34×60 real-space grid): 25 min on 16 vCPUs (AMD EPYC)."]}}